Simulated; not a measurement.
{"formula": "MgRh3Ge7", "space_group": "R-3c", "property": "relaxed structure and formation energy", "method": {"name": "r²SCAN", "program": "dft", "known_error": "On alloys and other crystals with few anions or none in our tests, it missed measured formation enthalpies by 0.05 eV per atom and volumes by 1.5% on average. Its competing phases and elements may have used any of our builds. Put on one zero, their energies agreed within 0.13 meV per atom in nine of ten, but about one magnetic run in fifty ended in another state."}, "notes": ["A learned potential took the relaxation's first steps, and DFT finished it. No distortion of lower symmetry was looked for, except any that an order of spins or orbitals brings, so the crystal may be unstable against one.", "The hull is built from a list of measured and predicted phases of these elements, in the same method. Most of those were relaxed by a learned potential and then loosely by DFT, which in a few left the potential's cell as it was.", "In our tests the cohesive energies of 22 transition metals missed by 0.4 eV per atom on average, and a compound carries its elements' errors in proportion.", "The states at the Fermi level are averaged over about 0.1 eV.", "A label such as Ge1 counts that element's sites, in the structure's order.", "The formation energy is relative to hcp Mg, fcc Rh and diamond Ge.", "Our list of phases has no other structure of this formula, so none was compared."], "structure": {"cell": {"a": 7.807, "c": 20.629}, "sites": [["Mg", "6b", 0, 0, 0], ["Rh", "18e", 0.3226, 0, 0.25], ["Ge", "6a", 0, 0, 0.25], ["Ge", "36f", 0.0136, 0.2085, 0.1363]], "relaxed_in": "r²SCAN", "before_relaxation": {"source": "a calculated one from the Alexandria database", "space_group": "R-3c", "cell": {"a": 7.857, "c": 20.95}, "sites": [["Mg", "6b", 0, 0, 0], ["Rh", "18e", 0.3228, 0, 0.25], ["Ge", "6a", 0, 0, 0.25], ["Ge", "36f", 0.0138, 0.2108, 0.1366]]}}, "values": {"formation_energy_eV_per_atom": -0.28, "energy_above_hull_meV_per_atom": 88, "cohesive_energy_eV_per_atom": 4.39, "band_gap_eV": 0.0, "states_at_fermi_level_per_eV_per_atom": 0.22, "unenhanced_sommerfeld_coefficient_mJ_per_K2_per_mol_of_atoms": 0.52, "density_g_per_cm3": 7.7, "volume_Å3_per_atom": 16.5, "magnetic_order": "none", "dimensions_of_bonding": 3, "is_polar": false, "nearest_neighbours_Å": {"Rh–Ge": 2.51, "Mg–Rh": 3.15}, "neighbours": {"Mg": "6 Rh at 3.15 Å and 12 Ge (6 at 3.22 and 6 at 3.24 Å)", "Rh": "7 Ge at 2.51 to 2.59 Å and 2 Mg at 3.15 Å", "Ge1": "3 Rh at 2.52 Å and 6 Ge at 2.83 Å", "Ge2": "3 Rh (1 at 2.51, 1 at 2.53 and 1 at 2.59 Å), 5 Ge at 2.73 to 2.84 Å and 2 Mg at 3.22 and 3.24 Å"}, "lowest_mixture_of_other_formulas": [{"formula": "RhGe", "space_group": "Pnma", "share_of_atoms": 0.364, "formation_energy_eV_per_atom": -0.558, "structure_is_from": "the Materials Project"}, {"formula": "Ge", "share_of_atoms": 0.364}, {"formula": "MgRhGe", "space_group": "Pnma", "share_of_atoms": 0.273, "formation_energy_eV_per_atom": -0.605, "structure_is_from": "Alexandria"}], "energy_above_that_mixture_meV_per_atom": 88}, "notes_on_the_results": {"notes": ["No moments survive from a start with parallel spins."]}, "run_times": {"relaxation_and_ground_state": ["The learned potential PET-MAD, first guess at the structure, which DFT may not use (22 atoms): 11 s on 4 vCPUs (AMD EPYC).", "r²SCAN single point, 2 runs (22 atoms): 27 s (3×3×3 k-mesh, spin-polarised) and 33 s (108 k-points, light settings) on 4 vCPUs (Intel Xeon).", "r²SCAN single point, 2 runs (22 atoms): 19 s (108 k-points, spin-polarised, light settings) and 38 s (320 k-points) on 16 vCPUs (Intel Xeon).", "r²SCAN relaxation (22 atoms, 5×5×5 k-mesh, 5 steps): 15 s on 16 vCPUs (Intel Xeon).", "r²SCAN single point with band energies (22 atoms, 5×5×5 k-mesh, bands at 90 k-points): 37 s on 16 vCPUs (Intel Xeon).", "Together these used 34 vCPU-minutes."]}}